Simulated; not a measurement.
{"formula": "C9H8OS", "space_group": "P2_12_12_1", "property": "band gap", "method": {"name": "HSE06, without phonons or spin–orbit coupling, but for the values that name the coupling", "program": "dft", "known_error": "In our tests on crystals of molecules or rare-gas atoms, HSE06's gap was 2 to 4.6 eV narrower than our G₀W₀'s and 3.8 narrower than one measured band gap, though 0.3 above one edge of absorption."}, "notes": ["HSE06's band edges were sought on its k-mesh, at points where the ground state's bands lie at or near their edges, and where its own levels pointed to a narrower gap. So a place that symmetry doesn't fix is usually taken from those bands, and is only rough.", "Coordinates of k are in the reciprocal axes of the conventional cell."], "structure": {"cell": {"a": 5.624, "b": 10.84, "c": 13.028}, "sites": [["C", "4a", 0.0468, 0.2466, 0.0955], ["C", "4a", 0.0658, 0.1214, 0.0769], ["C", "4a", 0.1127, 0.5426, 0.3887], ["C", "4a", 0.1496, 0.793, 0.3502], ["C", "4a", 0.1737, 0.2881, 0.8151], ["C", "4a", 0.1679, 0.9218, 0.3326], ["C", "4a", 0.1717, 0.376, 0.5393], ["C", "4a", 0.1928, 0.4137, 0.8342], ["C", "4a", 0.1792, 0.0322, 0.3209], ["H", "4a", 0.0239, 0.2515, 0.7724], ["H", "4a", 0.0604, 0.4782, 0.806], ["H", "4a", 0.0652, 0.4405, 0.5841], ["H", "4a", 0.1843, 0.3092, 0.0693], ["H", "4a", 0.1408, 0.5983, 0.0411], ["H", "4a", 0.2195, 0.0849, 0.0368], ["H", "4a", 0.1431, 0.2824, 0.5674], ["H", "4a", 0.1908, 0.1307, 0.3129], ["O", "4a", 0.2358, 0.6844, 0.8472], ["S", "4a", 0.0747, 0.3804, 0.4077]], "relaxed_in": "r²SCAN+rVV10", "starting_structure": "a measured one from the Crystallography Open Database"}, "values": {"band_gap_eV": 4.11, "gap_type": "indirect, but nearly direct", "valence_top_at": "Γ", "conduction_bottom_at": "near k = (0.42, 0, 0)", "least_direct_gap_eV": 4.13, "least_direct_gap_at": "near k = (0.39, 0, 0)", "band_gap_with_spin_orbit_eV": 4.1}, "ground_state": {"method": "r²SCAN+rVV10", "program": "dft", "energy_above_hull_meV_per_atom": 310, "band_gap_eV": 3.32, "magnetic_order": "none"}, "notes_on_the_results": {"notes": ["The gap with spin–orbit coupling is HSE06's, less the 0.01 eV that the coupling takes from the gap in r²SCAN on this structure.", "The remaining notes are on the crystal's structure and ground state.", "Its volume ends 8% smaller than in the measured structure from which it began. The calculation leaves out thermal and zero-point expansion."]}, "run_times": {"this_property": ["HSE06 single point with band energies (76 atoms, 8 k-points, bands at 7 k-points): 60 s on 32 vCPUs (Intel Xeon).", "r²SCAN single point, 2 runs (76 atoms): 18 s (16 k-points) and 38 s (60 k-points) on 16 vCPUs (Intel Xeon).", "r²SCAN single point with band energies, 3 runs (76 atoms, 16 k-points): from 28 s (bands at 7 k-points) to 62 s (bands at 21 k-points) on 16 vCPUs (Intel Xeon), summing to 2.5 min.", "r²SCAN+SOC single point with band energies (76 atoms, 16 k-points, with a search for the band edges over many further k-points): 4.2 min on 16 vCPUs (Intel Xeon).", "Together these used 2.6 vCPU-hours.", "Of these, the runs added for a study of the band edges with spin–orbit coupling (methods run: r²SCAN, r²SCAN+SOC) used 2.0 vCPU-hours.", "A calculation may also rest on runs that weren't added for it."]}}